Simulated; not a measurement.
{"material": "amorphous Ca₀.₆Al₀.₄O₁.₂ on 4H-SiC", "family": "amorphous insulators on GaN and silicon carbide", "design": {"channel": "4H-SiC", "host": "Ca", "guest": "Al", "share": 0.4, "nitrogen": 0}, "what": "one periodic stack of amorphous Ca₀.₆Al₀.₄O₁.₂ and 4H-SiC(0001), with two interfaces", "formula": "Al20Ca30C120H24O72Si120", "method": "Quenched from the melt with the learned potential PET-MAD, and partly relaxed in r²SCAN with the channel's inner planes held. The barriers use this stack's line-up, HSE06 edges for the channel, and dielectric-dependent PBE0 edges for the vibrating glass. The channel is two mirrored halves, whose backs are capped with hydrogen and face each other across a gap.", "check_against_measurements": {"summary": "Barriers for holes were compared with 18 photoemission values from three groups, mostly of simple oxides on GaN. A change of insulator within one group's values was 0.63 eV off, against 1.03 eV for predicting no change, but among the metal oxides alone it was hardly better than predicting no change. Barriers for electrons failed the same check (1.6 eV off, no better than no change), and oxynitrides, the interface's own dipole and the other properties are unchecked.", "properties": {"barrier for holes": {"bar": "missed, with an error in a change of 0.63 eV, where 0.5 was allowed and predicting no change gives 1.03", "least_change_taken_as_resolved": "0.65 eV"}}, "failed": {"barrier for electrons": "an error in a change of 1.63 eV, against a bar of 0.50 and 1.60 for predicting no change"}}, "known_limit": "Against 12 measured cases on GaN and SiC, ten of this method's conduction edges were within about 0.8 eV, as often high as low. MgO's was about 3 eV too low, and that of an oxide of Al and Ti 1.5 eV too high. So a change in the barrier for electrons between insulators was no better than predicting none.", "caveats": ["By our own rule, a cell is partly crystallised if its cations' strongest Bragg peak is over half a perfect crystal's. Glassy ones have 0.15 to 0.4 of it, and some lie between.", "The hybrid's gaps of these glasses can miss those of real films by about 2 eV either way. Silica's is 9.9 eV against a measured 8.9 (Afanas'ev and Stesmans, 2000), and MgO's barriers on GaN are 2.3 eV for holes and 0.1 for electrons, against a measured 1.2 and 2.8 (Supardan and colleagues, 2019)."], "quench_ps": 13.8, "partly_crystallised": false, "strongest_bragg_peak_of_the_cations": 0.271, "barriers_ev": {"electrons": -0.395, "holes": 3.249}, "r2scan_gap_at_one_k_point_ev": 0.897, "largest_force_left_ev_angstrom": 0.069, "structure_from_learned_potential": {"lattice_angstrom": [[9.228, 5.328, 0.0], [-9.228, 5.328, 0.0], [0.0, 0.0, 50.103]], "sites_fractional": [["Si", 0.0037, 0.5066, 0.5481], ["Si", 0.1664, 0.8394, 0.5471], ["Si", 0.0022, 0.0009, 0.5468], ["Si", 0.1706, 0.3336, 0.5484], ["Si", 0.3305, 0.6678, 0.5464], ["Si", 0.3346, 0.1642, 0.546], ["Si", 0.4962, 0.4955, 0.5478], ["Si", 0.6688, 0.8333, 0.5478], ["Si", 0.5011, 0.0027, 0.5468], ["Si", 0.6708, 0.333, 0.5475], ["Si", 0.8326, 0.6724, 0.5487], ["Si", 0.841, 0.1701, 0.5481], ["C", 0.1662, 0.6717, 0.5341], ["C", 0.3348, 0.0002, 0.5336], ["C", 0.1688, 0.1675, 0.5344], ["C", 0.3331, 0.4996, 0.5347], ["C", 0.5023, 0.8353, 0.5351], ["C", 0.5026, 0.3327, 0.5348], ["C", 0.6637, 0.6648, 0.5351], ["C", 0.835, 0.0011, 0.5349], ["C", 0.6722, 0.1681, 0.5348], ["C", 0.8338, 0.5035, 0.5358], ["C", 0.9985, 0.8343, 0.5343], ["C", 0.0049, 0.3373, 0.5355], ["Si", 0.1662, 0.6676, 0.4968], ["Si", 0.3334, 0.9997, 0.4964], ["Si", 0.1668, 0.1669, 0.4968], ["Si", 0.3329, 0.4995, 0.497], ["Si", 0.5006, 0.8338, 0.4971], ["Si", 0.5007, 0.3334, 0.4969], ["Si", 0.6659, 0.6661, 0.4972], ["Si", 0.8334, 0.0002, 0.497], ["Si", 0.668, 0.1671, 0.497], ["Si", 0.8332, 0.5009, 0.4975], ["Si", 0.9994, 0.8331, 0.4968], ["Si", 0.0011, 0.3341, 0.4974], ["C", 0.1667, 0.5, 0.4843], ["C", 0.3333, 0.8333, 0.4843], ["C", 0.1667, 1.0, 0.4843], ["C", 0.3333, 0.3333, 0.4843], ["C", 0.5, 0.6667, 0.4843], ["C", 0.5, 0.1667, 0.4843], ["C", 0.6667, 0.5, 0.4843], ["C", 0.8333, 0.8333, 0.4843], ["C", 0.6667, 1.0, 0.4843], ["C", 0.8333, 0.3333, 0.4843], ["C", 0.0, 0.6667, 0.4843], ["C", 0.0, 0.1667, 0.4843], ["Si", 0.1667, 0.5, 0.4465], ["Si", 0.3333, 0.8333, 0.4465], ["Si", 0.1667, 1.0, 0.4465], ["Si", 0.3333, 0.3333, 0.4465], ["Si", 0.5, 0.6667, 0.4465], ["Si", 0.5, 0.1667, 0.4465], ["Si", 0.6667, 0.5, 0.4465], ["Si", 0.8333, 0.8333, 0.4465], ["Si", 0.6667, 1.0, 0.4465], ["Si", 0.8333, 0.3333, 0.4465], ["Si", 0.0, 0.6667, 0.4465], ["Si", 0.0, 0.1667, 0.4465], ["C", 0.1667, 0.6667, 0.4339], ["C", 0.3333, 0.0, 0.4339], ["C", 0.1667, 0.1667, 0.4339], ["C", 0.3333, 0.5, 0.4339], ["C", 0.5, 0.8333, 0.4339], ["C", 0.5, 0.3333, 0.4339], ["C", 0.6667, 0.6667, 0.4339], ["C", 0.8333, 0.0, 0.4339], ["C", 0.6667, 0.1667, 0.4339], ["C", 0.8333, 0.5, 0.4339], ["C", 0.0, 0.8333, 0.4339], ["C", 0.0, 0.3333, 0.4339], ["Si", 0.1667, 0.6667, 0.3962], ["Si", 0.3333, 0.0, 0.3962], ["Si", 0.1667, 0.1667, 0.3962], ["Si", 0.3333, 0.5, 0.3962], ["Si", 0.5, 0.8333, 0.3962], ["Si", 0.5, 0.3333, 0.3962], ["Si", 0.6667, 0.6667, 0.3962], ["Si", 0.8333, 0.0, 0.3962], ["Si", 0.6667, 0.1667, 0.3962], ["Si", 0.8333, 0.5, 0.3962], ["Si", 0.0, 0.8333, 0.3962], ["Si", 0.0, 0.3333, 0.3962], ["C", 1.0, 0.5, 0.3837], ["C", 0.1667, 0.8333, 0.3837], ["C", 0.0, 0.0, 0.3837], ["C", 0.1667, 0.3333, 0.3837], ["C", 0.3333, 0.6667, 0.3837], ["C", 0.3333, 0.1667, 0.3837], ["C", 0.5, 0.5, 0.3837], ["C", 0.6667, 0.8333, 0.3837], ["C", 0.5, 1.0, 0.3837], ["C", 0.6667, 0.3333, 0.3837], ["C", 0.8333, 0.6667, 0.3837], ["C", 0.8333, 0.1667, 0.3837], ["Si", 1.0, 0.5, 0.3459], ["Si", 0.1667, 0.8333, 0.3459], ["Si", 0.0, 0.0, 0.3459], ["Si", 0.1667, 0.3333, 0.3459], ["Si", 0.3333, 0.6667, 0.3459], ["Si", 0.3333, 0.1667, 0.3459], ["Si", 0.5, 0.5, 0.3459], ["Si", 0.6667, 0.8333, 0.3459], ["Si", 0.5, 1.0, 0.3459], ["Si", 0.6667, 0.3333, 0.3459], ["Si", 0.8333, 0.6667, 0.3459], ["Si", 0.8333, 0.1667, 0.3459], ["C", 0.1667, 0.6667, 0.3334], ["C", 0.3333, 0.0, 0.3334], ["C", 0.1667, 0.1667, 0.3334], ["C", 0.3333, 0.5, 0.3334], ["C", 0.5, 0.8333, 0.3334], ["C", 0.5, 0.3333, 0.3334], ["C", 0.6667, 0.6667, 0.3334], ["C", 0.8333, 0.0, 0.3334], ["C", 0.6667, 0.1667, 0.3334], ["C", 0.8333, 0.5, 0.3334], ["C", 0.0, 0.8333, 0.3334], ["C", 0.0, 0.3333, 0.3334], ["H", 0.1667, 0.6667, 0.312], ["H", 0.3333, 0.0, 0.312], ["H", 0.1667, 0.1667, 0.312], ["H", 0.3333, 0.5, 0.312], ["H", 0.5, 0.8333, 0.312], ["H", 0.5, 0.3333, 0.312], ["H", 0.6667, 0.6667, 0.312], ["H", 0.8333, 0.0, 0.312], ["H", 0.6667, 0.1667, 0.312], ["H", 0.8333, 0.5, 0.312], ["H", 0.0, 0.8333, 0.312], ["H", 0.0, 0.3333, 0.312], ["Si", 0.0014, 0.4997, 0.9987], ["Si", 0.169, 0.833, 0.9974], ["Si", 0.0046, 0.0039, 0.9981], ["Si", 0.1711, 0.3364, 0.9991], ["Si", 0.3374, 0.6696, 0.0011], ["Si", 0.3361, 0.1701, 0.9993], ["Si", 0.5025, 0.5048, 0.0], ["Si", 0.6718, 0.8395, 0.0018], ["Si", 0.5017, 0.0041, 0.0003], ["Si", 0.6697, 0.3376, 0.0021], ["Si", 0.8353, 0.67, 0.999], ["Si", 0.8326, 0.1685, 0.9986], ["C", 0.1684, 0.6674, 0.0116], ["C", 0.3334, 0.0017, 0.0118], ["C", 0.1701, 0.1689, 0.0117], ["C", 0.336, 0.5027, 0.0129], ["C", 0.5026, 0.838, 0.0129], ["C", 0.5005, 0.3368, 0.0125], ["C", 0.669, 0.6697, 0.0128], ["C", 0.8385, 0.0048, 0.0122], ["C", 0.6678, 0.1688, 0.0131], ["C", 0.8372, 0.5039, 0.0124], ["C", 0.0034, 0.8359, 0.0112], ["C", 0.0015, 0.334, 0.0116], ["Si", 0.1665, 0.6667, 0.0498], ["Si", 0.3327, 0.0001, 0.0498], ["Si", 0.1671, 0.1666, 0.0497], ["Si", 0.3335, 0.5002, 0.0503], ["Si", 0.5002, 0.8343, 0.0506], ["Si", 0.4994, 0.3338, 0.0503], ["Si", 0.6672, 0.667, 0.0503], ["Si", 0.8349, 0.0012, 0.05], ["Si", 0.6671, 0.1668, 0.0505], ["Si", 0.8346, 0.5011, 0.0501], ["Si", 0.0008, 0.834, 0.0494], ["Si", 0.0001, 0.3334, 0.0496], ["C", 0.1667, 0.5, 0.0627], ["C", 0.3333, 0.8333, 0.0627], ["C", 0.1667, 1.0, 0.0627], ["C", 0.3333, 0.3333, 0.0627], ["C", 0.5, 0.6667, 0.0627], ["C", 0.5, 0.1667, 0.0627], ["C", 0.6667, 0.5, 0.0627], ["C", 0.8333, 0.8333, 0.0627], ["C", 0.6667, 1.0, 0.0627], ["C", 0.8333, 0.3333, 0.0627], ["C", 0.0, 0.6667, 0.0627], ["C", 0.0, 0.1667, 0.0627], ["Si", 0.1667, 0.5, 0.1005], ["Si", 0.3333, 0.8333, 0.1005], ["Si", 0.1667, 1.0, 0.1005], ["Si", 0.3333, 0.3333, 0.1005], ["Si", 0.5, 0.6667, 0.1005], ["Si", 0.5, 0.1667, 0.1005], ["Si", 0.6667, 0.5, 0.1005], ["Si", 0.8333, 0.8333, 0.1005], ["Si", 0.6667, 1.0, 0.1005], ["Si", 0.8333, 0.3333, 0.1005], ["Si", 0.0, 0.6667, 0.1005], ["Si", 0.0, 0.1667, 0.1005], ["C", 0.1667, 0.6667, 0.1131], ["C", 0.3333, 0.0, 0.1131], ["C", 0.1667, 0.1667, 0.1131], ["C", 0.3333, 0.5, 0.1131], ["C", 0.5, 0.8333, 0.1131], ["C", 0.5, 0.3333, 0.1131], ["C", 0.6667, 0.6667, 0.1131], ["C", 0.8333, 0.0, 0.1131], ["C", 0.6667, 0.1667, 0.1131], ["C", 0.8333, 0.5, 0.1131], ["C", 0.0, 0.8333, 0.1131], ["C", 0.0, 0.3333, 0.1131], ["Si", 0.1667, 0.6667, 0.1508], ["Si", 0.3333, 0.0, 0.1508], ["Si", 0.1667, 0.1667, 0.1508], ["Si", 0.3333, 0.5, 0.1508], ["Si", 0.5, 0.8333, 0.1508], ["Si", 0.5, 0.3333, 0.1508], ["Si", 0.6667, 0.6667, 0.1508], ["Si", 0.8333, 0.0, 0.1508], ["Si", 0.6667, 0.1667, 0.1508], ["Si", 0.8333, 0.5, 0.1508], ["Si", 0.0, 0.8333, 0.1508], ["Si", 0.0, 0.3333, 0.1508], ["C", 1.0, 0.5, 0.1632], ["C", 0.1667, 0.8333, 0.1632], ["C", 0.0, 0.0, 0.1632], ["C", 0.1667, 0.3333, 0.1632], ["C", 0.3333, 0.6667, 0.1632], ["C", 0.3333, 0.1667, 0.1632], ["C", 0.5, 0.5, 0.1632], ["C", 0.6667, 0.8333, 0.1632], ["C", 0.5, 1.0, 0.1632], ["C", 0.6667, 0.3333, 0.1632], ["C", 0.8333, 0.6667, 0.1632], ["C", 0.8333, 0.1667, 0.1632], ["Si", 1.0, 0.5, 0.201], ["Si", 0.1667, 0.8333, 0.201], ["Si", 0.0, 0.0, 0.201], ["Si", 0.1667, 0.3333, 0.201], ["Si", 0.3333, 0.6667, 0.201], ["Si", 0.3333, 0.1667, 0.201], ["Si", 0.5, 0.5, 0.201], ["Si", 0.6667, 0.8333, 0.201], ["Si", 0.5, 1.0, 0.201], ["Si", 0.6667, 0.3333, 0.201], ["Si", 0.8333, 0.6667, 0.201], ["Si", 0.8333, 0.1667, 0.201], ["C", 0.1667, 0.6667, 0.2136], ["C", 0.3333, 0.0, 0.2136], ["C", 0.1667, 0.1667, 0.2136], ["C", 0.3333, 0.5, 0.2136], ["C", 0.5, 0.8333, 0.2136], ["C", 0.5, 0.3333, 0.2136], ["C", 0.6667, 0.6667, 0.2136], ["C", 0.8333, 0.0, 0.2136], ["C", 0.6667, 0.1667, 0.2136], ["C", 0.8333, 0.5, 0.2136], ["C", 0.0, 0.8333, 0.2136], ["C", 0.0, 0.3333, 0.2136], ["H", 0.1667, 0.6667, 0.235], ["H", 0.3333, 0.0, 0.235], ["H", 0.1667, 0.1667, 0.235], ["H", 0.3333, 0.5, 0.235], ["H", 0.5, 0.8333, 0.235], ["H", 0.5, 0.3333, 0.235], ["H", 0.6667, 0.6667, 0.235], ["H", 0.8333, 0.0, 0.235], ["H", 0.6667, 0.1667, 0.235], ["H", 0.8333, 0.5, 0.235], ["H", 0.0, 0.8333, 0.235], ["H", 0.0, 0.3333, 0.235], ["O", 0.1601, 0.8347, 0.7005], ["O", 0.6684, 0.3192, 0.5809], ["Ca", 0.337, 0.367, 0.9328], ["O", 0.3749, 0.0734, 0.7274], ["O", 0.8246, 0.6896, 0.5811], ["Ca", 0.6145, 0.0662, 0.7126], ["Al", 0.1215, 0.4087, 0.7192], ["O", 0.8061, 0.4542, 0.8954], ["O", 0.9829, 0.8473, 0.6235], ["O", 0.518, 0.5927, 0.6866], ["Ca", 0.8352, 0.839, 0.9388], ["O", 0.7759, 0.0251, 0.7363], ["O", 0.8473, 0.0331, 0.9147], ["O", 0.0463, 0.3064, 0.8605], ["Ca", 0.6608, 0.9936, 0.6077], ["Ca", 0.9822, 0.0145, 0.885], ["Al", 0.0348, 0.2884, 0.8249], ["Al", 0.5529, 0.562, 0.6529], ["O", 0.8185, 0.1615, 0.9664], ["O", 0.3396, 0.1576, 0.5789], ["O", 0.0067, 0.5182, 0.5802], ["O", 0.5711, 0.201, 0.9212], ["O", 0.6711, 0.6992, 0.6287], ["O", 0.5248, 0.436, 0.9016], ["O", 0.5636, 0.1155, 0.6283], ["O", 0.8164, 0.811, 0.8589], ["Al", 0.6143, 0.3367, 0.896], ["O", 0.6603, 0.4782, 0.6551], ["Ca", 0.1835, 0.638, 0.9406], ["O", 0.8937, 0.6344, 0.6977], ["Ca", 0.9477, 0.679, 0.8772], ["O", 0.1288, 0.1347, 0.7353], ["Ca", 0.4714, 0.6585, 0.6051], ["O", 0.4398, 0.9896, 0.6766], ["Al", 0.1454, 0.9726, 0.6055], ["O", 0.006, 0.0038, 0.5798], ["Ca", 0.03, 0.095, 0.6557], ["O", 0.6594, 0.3334, 0.9694], ["O", 0.4736, 0.2922, 0.6172], ["Ca", 0.8939, 0.3623, 0.6108], ["O", 0.0644, 0.511, 0.7013], ["Al", 0.5313, 0.2579, 0.7285], ["O", 0.8485, 0.2222, 0.8188], ["Ca", 0.1724, 0.9947, 0.9365], ["Al", 0.5186, 0.1815, 0.9542], ["Al", 0.1638, 0.465, 0.8801], ["O", 0.9135, 0.9751, 0.6923], ["Ca", 0.4889, 0.2429, 0.6589], ["O", 0.0159, 0.5517, 0.6419], ["O", 0.4777, 0.4751, 0.5806], ["Ca", 0.7869, 0.1801, 0.7725], ["O", 0.1626, 0.4494, 0.9146], ["O", 0.0242, 0.3334, 0.7495], ["Ca", 0.2825, 0.6275, 0.8356], ["Ca", 0.8385, 0.9551, 0.8214], ["O", 0.9955, 0.8293, 0.9095], ["O", 0.3449, 0.5205, 0.8658], ["O", 0.3587, 0.6764, 0.968], ["Al", 0.4166, 0.9479, 0.642], ["O", 0.6765, 0.8316, 0.5807], ["O", 0.1628, 0.3177, 0.6942], ["O", 0.5033, 0.0217, 0.5792], ["Ca", 0.5861, 0.6557, 0.8833], ["Al", 0.8266, 0.8312, 0.6063], ["Ca", 0.1337, 0.9175, 0.7458], ["Al", 0.3308, 0.3159, 0.6042], ["Ca", 0.6528, 0.0009, 0.9351], ["O", 0.8614, 0.1747, 0.5812], ["O", 0.5025, 0.5208, 0.9669], ["O", 0.4217, 0.7988, 0.6307], ["O", 0.6367, 0.2276, 0.7511], ["O", 0.1592, 0.4496, 0.8062], ["O", 0.4296, 0.3592, 0.7249], ["Ca", 0.7924, 0.2963, 0.8571], ["Ca", 0.1818, 0.702, 0.6061], ["O", 0.8264, 0.667, 0.9666], ["O", 0.1774, 0.828, 0.965], ["O", 0.6031, 0.697, 0.7372], ["O", 0.5658, 0.265, 0.864], ["O", 0.0103, 0.0096, 0.9655], ["Ca", 0.1708, 0.2764, 0.7739], ["Al", 0.2538, 0.2336, 0.7089], ["O", 0.8631, 0.0045, 0.6206], ["O", 0.0668, 0.1528, 0.8116], ["O", 0.2947, 0.5206, 0.7349], ["O", 0.5532, 0.7342, 0.9219], ["Al", 0.4602, 0.55, 0.7205], ["O", 0.0257, 0.2816, 0.6303], ["Ca", 0.0422, 0.7626, 0.6574], ["O", 0.663, 0.8361, 0.9688], ["Al", 0.0129, 0.1599, 0.6021], ["O", 0.1755, 0.315, 0.5815], ["O", 0.0839, 0.691, 0.748], ["O", 0.3564, 0.1769, 0.9653], ["Al", 0.3094, 0.0008, 0.6955], ["O", 0.1265, 0.6014, 0.8669], ["O", 0.1734, 0.1485, 0.6179], ["Al", 0.7251, 0.8536, 0.7551], ["Ca", 0.8203, 0.4934, 0.942], ["Ca", 0.0032, 0.231, 0.9382], ["O", 0.2539, 0.9339, 0.6306], ["Ca", 0.3547, 0.2927, 0.8701], ["Al", 0.9397, 0.0298, 0.7252], ["O", 0.7032, 0.9016, 0.7867], ["O", 0.3807, 0.4652, 0.6344], ["O", 0.1645, 0.8602, 0.5794], ["O", 0.2686, 0.1321, 0.6829], ["Al", 0.503, 0.171, 0.5974], ["Ca", 0.8246, 0.4372, 0.6763], ["Al", 0.0494, 0.6586, 0.7138], ["Ca", 0.7652, 0.7382, 0.7013], ["Al", 0.5143, 0.6815, 0.9546], ["O", 0.1842, 0.3395, 0.9671], ["Ca", 0.6792, 0.5034, 0.6079], ["Ca", 0.1569, 0.5598, 0.7672], ["O", 0.9983, 0.498, 0.966], ["Ca", 0.1778, 0.4675, 0.6555], ["O", 0.3196, 0.6661, 0.5782], ["O", 0.8971, 0.8731, 0.7453], ["O", 0.5052, 0.0208, 0.9672], ["O", 0.2075, 0.1722, 0.9047], ["O", 0.6238, 0.2708, 0.6983]]}, "structure_after_r2scan": {"lattice_angstrom": [[9.228, 5.328, 0.0], [-9.228, 5.328, 0.0], [0.0, 0.0, 50.103]], "sites_fractional": [["Si", 0.0007, 0.5029, 0.5478], ["Si", 0.1636, 0.8363, 0.5469], ["Si", 0.9989, 0.9971, 0.5465], ["Si", 0.1669, 0.3299, 0.5482], ["Si", 0.3277, 0.6653, 0.5463], ["Si", 0.3317, 0.162, 0.5456], ["Si", 0.4933, 0.4922, 0.5475], ["Si", 0.665, 0.8293, 0.5476], ["Si", 0.4978, 0.9998, 0.5465], ["Si", 0.6675, 0.3297, 0.5474], ["Si", 0.8289, 0.6682, 0.5485], ["Si", 0.8372, 0.1659, 0.5477], ["C", 0.1637, 0.6689, 0.5342], ["C", 0.3318, 0.9977, 0.5336], ["C", 0.1656, 0.1645, 0.5344], ["C", 0.3303, 0.4971, 0.5349], ["C", 0.4996, 0.8328, 0.5351], ["C", 0.5002, 0.3301, 0.5346], ["C", 0.6611, 0.6617, 0.535], ["C", 0.832, 0.9976, 0.5349], ["C", 0.6693, 0.1653, 0.5348], ["C", 0.8312, 0.5004, 0.5359], ["C", 0.9957, 0.8309, 0.5344], ["C", 0.0017, 0.334, 0.5355], ["Si", 0.1658, 0.6672, 0.4968], ["Si", 0.3329, 0.9992, 0.4964], ["Si", 0.1663, 0.1663, 0.4967], ["Si", 0.3325, 0.499, 0.497], ["Si", 0.5003, 0.8334, 0.497], ["Si", 0.5005, 0.3331, 0.4968], ["Si", 0.6654, 0.6655, 0.4971], ["Si", 0.8329, 0.9995, 0.497], ["Si", 0.6676, 0.1666, 0.4969], ["Si", 0.8327, 0.5003, 0.4974], ["Si", 0.9989, 0.8324, 0.4968], ["Si", 0.0007, 0.3336, 0.4973], ["C", 0.1667, 0.5, 0.4843], ["C", 0.3333, 0.8333, 0.4843], ["C", 0.1667, 1.0, 0.4843], ["C", 0.3333, 0.3333, 0.4843], ["C", 0.5, 0.6667, 0.4843], ["C", 0.5, 0.1667, 0.4843], ["C", 0.6667, 0.5, 0.4843], ["C", 0.8333, 0.8333, 0.4843], ["C", 0.6667, 1.0, 0.4843], ["C", 0.8333, 0.3333, 0.4843], ["C", 0.0, 0.6667, 0.4843], ["C", 0.0, 0.1667, 0.4843], ["Si", 0.1667, 0.5, 0.4465], ["Si", 0.3333, 0.8333, 0.4465], ["Si", 0.1667, 1.0, 0.4465], ["Si", 0.3333, 0.3333, 0.4465], ["Si", 0.5, 0.6667, 0.4465], ["Si", 0.5, 0.1667, 0.4465], ["Si", 0.6667, 0.5, 0.4465], ["Si", 0.8333, 0.8333, 0.4465], ["Si", 0.6667, 1.0, 0.4465], ["Si", 0.8333, 0.3333, 0.4465], ["Si", 0.0, 0.6667, 0.4465], ["Si", 0.0, 0.1667, 0.4465], ["C", 0.1667, 0.6667, 0.4339], ["C", 0.3333, 0.0, 0.4339], ["C", 0.1667, 0.1667, 0.4339], ["C", 0.3333, 0.5, 0.4339], ["C", 0.5, 0.8333, 0.4339], ["C", 0.5, 0.3333, 0.4339], ["C", 0.6667, 0.6667, 0.4339], ["C", 0.8333, 0.0, 0.4339], ["C", 0.6667, 0.1667, 0.4339], ["C", 0.8333, 0.5, 0.4339], ["C", 0.0, 0.8333, 0.4339], ["C", 0.0, 0.3333, 0.4339], ["Si", 0.1667, 0.6667, 0.3962], ["Si", 0.3333, 0.0, 0.3962], ["Si", 0.1667, 0.1667, 0.3962], ["Si", 0.3333, 0.5, 0.3962], ["Si", 0.5, 0.8333, 0.3962], ["Si", 0.5, 0.3333, 0.3962], ["Si", 0.6667, 0.6667, 0.3962], ["Si", 0.8333, 0.0, 0.3962], ["Si", 0.6667, 0.1667, 0.3962], ["Si", 0.8333, 0.5, 0.3962], ["Si", 0.0, 0.8333, 0.3962], ["Si", 0.0, 0.3333, 0.3962], ["C", 1.0, 0.5, 0.3837], ["C", 0.1667, 0.8333, 0.3837], ["C", 0.0, 0.0, 0.3837], ["C", 0.1667, 0.3333, 0.3837], ["C", 0.3333, 0.6667, 0.3837], ["C", 0.3333, 0.1667, 0.3837], ["C", 0.5, 0.5, 0.3837], ["C", 0.6667, 0.8333, 0.3837], ["C", 0.5, 1.0, 0.3837], ["C", 0.6667, 0.3333, 0.3837], ["C", 0.8333, 0.6667, 0.3837], ["C", 0.8333, 0.1667, 0.3837], ["Si", 1.0, 0.5, 0.3459], ["Si", 0.1667, 0.8333, 0.3459], ["Si", 0.0, 0.0, 0.3459], ["Si", 0.1667, 0.3333, 0.3459], ["Si", 0.3333, 0.6667, 0.3459], ["Si", 0.3333, 0.1667, 0.3459], ["Si", 0.5, 0.5, 0.3459], ["Si", 0.6667, 0.8333, 0.3459], ["Si", 0.5, 1.0, 0.3459], ["Si", 0.6667, 0.3333, 0.3459], ["Si", 0.8333, 0.6667, 0.3459], ["Si", 0.8333, 0.1667, 0.3459], ["C", 0.1667, 0.6667, 0.3334], ["C", 0.3333, 0.0, 0.3334], ["C", 0.1667, 0.1667, 0.3334], ["C", 0.3333, 0.5, 0.3334], ["C", 0.5, 0.8333, 0.3334], ["C", 0.5, 0.3333, 0.3334], ["C", 0.6667, 0.6667, 0.3334], ["C", 0.8333, 0.0, 0.3334], ["C", 0.6667, 0.1667, 0.3334], ["C", 0.8333, 0.5, 0.3334], ["C", 0.0, 0.8333, 0.3334], ["C", 0.0, 0.3333, 0.3334], ["H", 0.1667, 0.6667, 0.312], ["H", 0.3333, 0.0, 0.312], ["H", 0.1667, 0.1667, 0.312], ["H", 0.3333, 0.5, 0.312], ["H", 0.5, 0.8333, 0.312], ["H", 0.5, 0.3333, 0.312], ["H", 0.6667, 0.6667, 0.312], ["H", 0.8333, 0.0, 0.312], ["H", 0.6667, 0.1667, 0.312], ["H", 0.8333, 0.5, 0.312], ["H", 0.0, 0.8333, 0.312], ["H", 0.0, 0.3333, 0.312], ["Si", 0.9997, 0.4977, 0.9992], ["Si", 0.1676, 0.8314, 0.9977], ["Si", 0.0027, 0.0014, 0.9983], ["Si", 0.1701, 0.3358, 0.9988], ["Si", 0.3356, 0.6678, 0.0014], ["Si", 0.3338, 0.1675, 0.0002], ["Si", 0.5018, 0.5035, 0.0005], ["Si", 0.6703, 0.837, 0.0019], ["Si", 0.5006, 0.0025, 0.0005], ["Si", 0.6682, 0.3352, 0.0019], ["Si", 0.8339, 0.6671, 0.9988], ["Si", 0.8323, 0.167, 0.9985], ["C", 0.1672, 0.6662, 0.0118], ["C", 0.3324, 0.9998, 0.012], ["C", 0.1682, 0.1678, 0.0117], ["C", 0.3348, 0.501, 0.0129], ["C", 0.5017, 0.8367, 0.0129], ["C", 0.4998, 0.3354, 0.0125], ["C", 0.6686, 0.6683, 0.0128], ["C", 0.837, 0.0028, 0.012], ["C", 0.6674, 0.1675, 0.0129], ["C", 0.8351, 0.5016, 0.0123], ["C", 0.0018, 0.8338, 0.0111], ["C", 0.001, 0.3325, 0.0116], ["Si", 0.1663, 0.6664, 0.0499], ["Si", 0.3325, 0.9996, 0.05], ["Si", 0.1666, 0.1665, 0.0498], ["Si", 0.3331, 0.4997, 0.0504], ["Si", 0.5002, 0.8342, 0.0506], ["Si", 0.4994, 0.3337, 0.0504], ["Si", 0.6672, 0.6668, 0.0503], ["Si", 0.8346, 0.0008, 0.0499], ["Si", 0.6671, 0.1666, 0.0504], ["Si", 0.834, 0.5005, 0.0501], ["Si", 0.0004, 0.8334, 0.0494], ["Si", 0.0, 0.3329, 0.0496], ["C", 0.1667, 0.5, 0.0627], ["C", 0.3333, 0.8333, 0.0627], ["C", 0.1667, 1.0, 0.0627], ["C", 0.3333, 0.3333, 0.0627], ["C", 0.5, 0.6667, 0.0627], ["C", 0.5, 0.1667, 0.0627], ["C", 0.6667, 0.5, 0.0627], ["C", 0.8333, 0.8333, 0.0627], ["C", 0.6667, 1.0, 0.0627], ["C", 0.8333, 0.3333, 0.0627], ["C", 0.0, 0.6667, 0.0627], ["C", 0.0, 0.1667, 0.0627], ["Si", 0.1667, 0.5, 0.1005], ["Si", 0.3333, 0.8333, 0.1005], ["Si", 0.1667, 1.0, 0.1005], ["Si", 0.3333, 0.3333, 0.1005], ["Si", 0.5, 0.6667, 0.1005], ["Si", 0.5, 0.1667, 0.1005], ["Si", 0.6667, 0.5, 0.1005], ["Si", 0.8333, 0.8333, 0.1005], ["Si", 0.6667, 1.0, 0.1005], ["Si", 0.8333, 0.3333, 0.1005], ["Si", 0.0, 0.6667, 0.1005], ["Si", 0.0, 0.1667, 0.1005], ["C", 0.1667, 0.6667, 0.1131], ["C", 0.3333, 0.0, 0.1131], ["C", 0.1667, 0.1667, 0.1131], ["C", 0.3333, 0.5, 0.1131], ["C", 0.5, 0.8333, 0.1131], ["C", 0.5, 0.3333, 0.1131], ["C", 0.6667, 0.6667, 0.1131], ["C", 0.8333, 0.0, 0.1131], ["C", 0.6667, 0.1667, 0.1131], ["C", 0.8333, 0.5, 0.1131], ["C", 0.0, 0.8333, 0.1131], ["C", 0.0, 0.3333, 0.1131], ["Si", 0.1667, 0.6667, 0.1508], ["Si", 0.3333, 0.0, 0.1508], ["Si", 0.1667, 0.1667, 0.1508], ["Si", 0.3333, 0.5, 0.1508], ["Si", 0.5, 0.8333, 0.1508], ["Si", 0.5, 0.3333, 0.1508], ["Si", 0.6667, 0.6667, 0.1508], ["Si", 0.8333, 0.0, 0.1508], ["Si", 0.6667, 0.1667, 0.1508], ["Si", 0.8333, 0.5, 0.1508], ["Si", 0.0, 0.8333, 0.1508], ["Si", 0.0, 0.3333, 0.1508], ["C", 1.0, 0.5, 0.1632], ["C", 0.1667, 0.8333, 0.1632], ["C", 0.0, 0.0, 0.1632], ["C", 0.1667, 0.3333, 0.1632], ["C", 0.3333, 0.6667, 0.1632], ["C", 0.3333, 0.1667, 0.1632], ["C", 0.5, 0.5, 0.1632], ["C", 0.6667, 0.8333, 0.1632], ["C", 0.5, 1.0, 0.1632], ["C", 0.6667, 0.3333, 0.1632], ["C", 0.8333, 0.6667, 0.1632], ["C", 0.8333, 0.1667, 0.1632], ["Si", 1.0, 0.5, 0.201], ["Si", 0.1667, 0.8333, 0.201], ["Si", 0.0, 0.0, 0.201], ["Si", 0.1667, 0.3333, 0.201], ["Si", 0.3333, 0.6667, 0.201], ["Si", 0.3333, 0.1667, 0.201], ["Si", 0.5, 0.5, 0.201], ["Si", 0.6667, 0.8333, 0.201], ["Si", 0.5, 1.0, 0.201], ["Si", 0.6667, 0.3333, 0.201], ["Si", 0.8333, 0.6667, 0.201], ["Si", 0.8333, 0.1667, 0.201], ["C", 0.1667, 0.6667, 0.2136], ["C", 0.3333, 0.0, 0.2136], ["C", 0.1667, 0.1667, 0.2136], ["C", 0.3333, 0.5, 0.2136], ["C", 0.5, 0.8333, 0.2136], ["C", 0.5, 0.3333, 0.2136], ["C", 0.6667, 0.6667, 0.2136], ["C", 0.8333, 0.0, 0.2136], ["C", 0.6667, 0.1667, 0.2136], ["C", 0.8333, 0.5, 0.2136], ["C", 0.0, 0.8333, 0.2136], ["C", 0.0, 0.3333, 0.2136], ["H", 0.1667, 0.6667, 0.235], ["H", 0.3333, 0.0, 0.235], ["H", 0.1667, 0.1667, 0.235], ["H", 0.3333, 0.5, 0.235], ["H", 0.5, 0.8333, 0.235], ["H", 0.5, 0.3333, 0.235], ["H", 0.6667, 0.6667, 0.235], ["H", 0.8333, 0.0, 0.235], ["H", 0.6667, 0.1667, 0.235], ["H", 0.8333, 0.5, 0.235], ["H", 0.0, 0.8333, 0.235], ["H", 0.0, 0.3333, 0.235], ["O", 0.1435, 0.807, 0.7003], ["O", 0.6625, 0.3139, 0.581], ["Ca", 0.3482, 0.3464, 0.937], ["O", 0.3515, 0.0466, 0.7272], ["O", 0.8169, 0.6813, 0.5812], ["Ca", 0.5939, 0.0406, 0.7115], ["Al", 0.0951, 0.3748, 0.7184], ["O", 0.7775, 0.4539, 0.8954], ["O", 0.9697, 0.8353, 0.6234], ["O", 0.4906, 0.5694, 0.6868], ["Ca", 0.8335, 0.8333, 0.9396], ["O", 0.7498, 0.9921, 0.7351], ["O", 0.8384, 0.0248, 0.915], ["O", 0.0661, 0.2761, 0.8594], ["Ca", 0.6501, 0.9846, 0.6072], ["Ca", 0.9703, 0.0113, 0.8851], ["Al", 0.0222, 0.261, 0.8243], ["Al", 0.5332, 0.546, 0.6528], ["O", 0.8196, 0.1592, 0.9662], ["O", 0.3359, 0.1568, 0.5786], ["O", 0.0029, 0.5124, 0.58], ["O", 0.534, 0.2026, 0.9207], ["O", 0.6577, 0.6854, 0.6293], ["O", 0.495, 0.4328, 0.8988], ["O", 0.5494, 0.1039, 0.6285], ["O", 0.7977, 0.8009, 0.8589], ["Al", 0.5873, 0.3341, 0.8944], ["O", 0.6411, 0.4633, 0.6564], ["Ca", 0.1773, 0.6345, 0.9417], ["O", 0.8749, 0.6117, 0.6977], ["Ca", 0.9139, 0.6715, 0.8763], ["O", 0.1039, 0.1049, 0.7341], ["Ca", 0.4613, 0.6466, 0.6046], ["O", 0.4244, 0.9683, 0.6765], ["Al", 0.132, 0.9599, 0.6054], ["O", 0.0, 0.9967, 0.5797], ["Ca", 0.0119, 0.0739, 0.6549], ["O", 0.6555, 0.3276, 0.969], ["O", 0.4654, 0.2841, 0.6174], ["Ca", 0.8857, 0.3531, 0.6094], ["O", 0.0403, 0.4818, 0.7017], ["Al", 0.5088, 0.229, 0.7284], ["O", 0.8351, 0.2, 0.8208], ["Ca", 0.1663, 0.9882, 0.9371], ["Al", 0.5112, 0.1763, 0.9546], ["Al", 0.1252, 0.4464, 0.8779], ["O", 0.8925, 0.9439, 0.6913], ["Ca", 0.467, 0.2256, 0.6586], ["O", 0.9984, 0.5349, 0.642], ["O", 0.4732, 0.4683, 0.5805], ["Ca", 0.7612, 0.143, 0.7722], ["O", 0.1023, 0.4463, 0.9118], ["O", 0.9939, 0.296, 0.7484], ["Ca", 0.2418, 0.6049, 0.8327], ["Ca", 0.8171, 0.9377, 0.8211], ["O", 0.9919, 0.8281, 0.9084], ["O", 0.3159, 0.5346, 0.8664], ["O", 0.3548, 0.6734, 0.9683], ["Al", 0.4039, 0.9341, 0.6416], ["O", 0.6688, 0.8232, 0.5807], ["O", 0.1389, 0.2878, 0.6933], ["O", 0.4979, 0.0175, 0.579], ["Ca", 0.5583, 0.6547, 0.8832], ["Al", 0.8139, 0.8196, 0.6058], ["Ca", 0.1103, 0.8895, 0.7444], ["Al", 0.3212, 0.3027, 0.603], ["Ca", 0.6515, 0.9931, 0.9372], ["O", 0.8548, 0.1663, 0.5809], ["O", 0.5026, 0.5197, 0.967], ["O", 0.4125, 0.7876, 0.6303], ["O", 0.6129, 0.1953, 0.751], ["O", 0.1427, 0.4211, 0.8047], ["O", 0.406, 0.3301, 0.7245], ["Ca", 0.7798, 0.3132, 0.8547], ["Ca", 0.174, 0.6935, 0.6055], ["O", 0.8248, 0.6604, 0.9663], ["O", 0.1752, 0.8263, 0.9651], ["O", 0.5776, 0.6636, 0.738], ["O", 0.5527, 0.2625, 0.8623], ["O", 0.0075, 0.0047, 0.9655], ["Ca", 0.1517, 0.2488, 0.7719], ["Al", 0.2306, 0.2048, 0.7082], ["O", 0.8511, 0.9923, 0.6202], ["O", 0.0432, 0.1233, 0.8086], ["O", 0.2663, 0.4819, 0.7353], ["O", 0.5381, 0.7316, 0.9222], ["Al", 0.4349, 0.5198, 0.7207], ["O", 0.0115, 0.2667, 0.63], ["Ca", 0.0227, 0.7444, 0.6572], ["O", 0.6601, 0.8308, 0.9687], ["Al", 0.003, 0.1492, 0.6015], ["O", 0.169, 0.3075, 0.5815], ["O", 0.0613, 0.6644, 0.7479], ["O", 0.3507, 0.1718, 0.9662], ["Al", 0.2903, 0.9748, 0.6949], ["O", 0.0491, 0.5359, 0.858], ["O", 0.1639, 0.1365, 0.6179], ["Al", 0.701, 0.8241, 0.7547], ["Ca", 0.8196, 0.4847, 0.9416], ["Ca", 0.0048, 0.2289, 0.9373], ["O", 0.2392, 0.9193, 0.6312], ["Ca", 0.3097, 0.298, 0.8717], ["Al", 0.9148, 0.9983, 0.7241], ["O", 0.682, 0.8814, 0.7859], ["O", 0.3652, 0.4516, 0.634], ["O", 0.1601, 0.8552, 0.5795], ["O", 0.2468, 0.104, 0.6824], ["Al", 0.4963, 0.1648, 0.597], ["Ca", 0.8027, 0.4148, 0.6759], ["Al", 0.0286, 0.6319, 0.7135], ["Ca", 0.739, 0.707, 0.7006], ["Al", 0.508, 0.6775, 0.9548], ["O", 0.1847, 0.3413, 0.9665], ["Ca", 0.6702, 0.4952, 0.608], ["Ca", 0.1193, 0.5201, 0.766], ["O", 0.9953, 0.495, 0.9666], ["Ca", 0.1609, 0.4487, 0.6549], ["O", 0.3159, 0.6642, 0.5781], ["O", 0.8725, 0.8434, 0.7447], ["O", 0.5025, 0.0183, 0.9671], ["O", 0.1864, 0.1741, 0.9078], ["O", 0.6027, 0.2465, 0.6982]]}, "definitions": "The barrier for holes is the channel's valence edge less the insulator's, and that for electrons is the insulator's conduction edge less the channel's. By our own rule, the glass's valence edge passes over one filled level for every 20 anions, which in oxides usually puts it 0.2 to 0.7 eV under the highest, and with nitrogen can put it further. Its conduction edge passes over up to as many empty levels that are spread over fewer than ten atoms.", "run_times": ["r²SCAN and HSE06 on the channel's crystal (8 atoms): 8 s on 16 vCPUs (Intel Xeon).", "melt, quench and vibrations of the glass with PET-MAD, 6 runs (121 atoms): 2,445 to 3,901 s each on 4 vCPUs (AMD EPYC).", "r²SCAN relaxation of the glass in the DFT code, 6 runs (121 atoms): 90 to 848 s each on 16 vCPUs (AMD EPYC).", "levels of the glass in the DFT code, once with HSE06 and twice with dielectric-dependent PBE0, 6 runs (121 atoms): 281 to 535 s each on 16 vCPUs (AMD EPYC, Intel Xeon).", "melt and quench of the insulator on the channel with PET-MAD, 10 runs (290 atoms): 707 to 3,096 s each on 16 vCPUs (AMD EPYC, Intel Xeon).", "r²SCAN relaxation of the stack in the DFT code, 10 runs (386 atoms): 170 to 411 s each on 16 vCPUs (AMD EPYC, Intel Xeon)."]}